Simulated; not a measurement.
{"material": "amorphous SiO₂/largely crystalline HfO₂ with an oxide layer of Mo, at 10.9×10¹⁴ cations/cm²", "family": "thinner and thicker dipole layers between amorphous silica and largely crystalline hafnia", "design": {"dopant": "Mo", "codopant": null, "share": 50, "cations": 12}, "added_cations_1e14_per_cm2": {"Mo": 10.88}, "method": "Learned potentials made this structure. NEP89 quenched the two films, and PET-MAD relaxed them, and then, with every mass set to 25 u, melted the middle of the stack at 5000 K, held it at 3200 K for 4.5 ps, cooled it to 1400 K in 9 ps and then to 100 K, and relaxed it. r²SCAN at 500 eV (PAW, Γ point, dipole correction) then relaxed it for up to 12 steps, towards 0.12 eV/Å. Atoms tagged 0 stayed where the potentials put them, and those tagged 2 moved as one body. The undoped stacks' and crystalline oxides' values were calculated beforehand in the DFT code, with the same PAW files. A threshold shift is the vacuum step of a blank, which is the same stack with a layer of HfO₂, less this stack's. The blank's layer has as many cations as this one. What HSE06 adds to the blank is taken from a blank with eight. No cell was tested for whether bonds still join the silica to the hafnia.", "check_against_measurements": "At this dose the method failed its check. With La, Al and Y, mean shifts from the blank were 0.37 V off, where predicting no shift gives 0.29, though the three came out in the measured order. From the stack with no layer, which wasn't the check's zero, they were 0.20 V off. The measured values were interpolated or scaled from other doses, and the other elements and quantities are unchecked at this one. No measured shift was compared for Mo.", "limits": "There is no silicon channel, gate metal or fixed charge, and the layer was put at the interface by hand. The potentials have no explicit long-range electrostatics. PET-MAD's energies favour large dipoles more than r²SCAN's do, so it probably exaggerates differences between layers. The slab's free faces can set its gap. The melt's height is fixed by an assumed volume for each oxide, which the added thickness mostly repeats.", "note": "This is one small glass. Its step scatters from glass to glass by 0.6 to 1.2 V, depending on the layer, so only the mean of many is a prediction. A state's shares are as the DFT code divides it among the atoms, and another division would give other shares.", "zero_of_the_shifts": "The blank only adds HfO₂ to HfO₂, which should shift nothing, yet its vacuum step lies 0.41 ± 0.05 V from that of the stack with no layer, for an unknown cause. So the zero of these shifts is unsure by about that much, and those from the blank were mostly more negative than the measured ones.", "threshold_shift_of_all_cells_V": {"mean": -0.455, "standard_error": 0.092, "cells": 126, "mean_from_the_stack_with_no_layer": -0.041}, "r2SCAN": {"vacuum_step_hafnia_less_silica_eV": 0.526, "slab_gap_eV": 0.285, "highest_filled_state_shares": {"O": 0.95, "Si": 0.0, "Hf": 0.05, "Mo": 0.0}, "lowest_empty_state_shares": {"O": 0.37, "Si": 0.02, "Hf": 0.0, "Mo": 0.61}, "threshold_shift_V": -2.336, "largest_force_left_eV_per_angstrom": 0.076, "dopants": {"Mo": {"effective_coordination_number": 3.81, "oxygen_bond_angstrom": 1.78, "share_of_its_oxygens_on_Si": 0.23, "share_of_its_oxygens_on_Hf": 0.21}}, "Si_O_Si_bridges": 43, "oxygens_on_one_Si": 10, "O_O_bonds": 0}, "structure_from_the_learned_potentials": {"cell_angstrom": [10.5, 10.5, 33.0], "elements": "O Si Si Si O O O Si O O O Si Si O Si O Si Si Si O Si O O Si O O O Si Si O O O O O Si O O Si O O Si O O O O Si O O Si O O O O Si O Si O O O Si Si O O Si O O O O O O O O Hf O O Hf O O O O Hf O O Hf Hf O Hf O O O Hf O Hf O O O O O Hf O Hf O O O Hf O O Hf O O Hf Hf O O Hf O O O O Hf Hf O O O O Hf O Hf O O Hf O O O Hf O O O Hf O Hf O O Hf O O Mo O O O O O O O Mo O O Mo Mo O Mo O O O Mo O O O Mo O O O O Mo Mo Mo O O O O O O Mo Mo O O O O O O O O", "tags": "111000111110010001101110010110011100010110000011001010110000011100100001212122111212211222111112212121112212111121222211221111222212112222221121111111111111111111111111111111111111111111111111", "positions_angstrom": [[1.381, 6.377, 11.998], [4.356, 3.701, 11.42], [6.375, 7.416, 9.178], [1.159, 3.825, 6.002], [6.919, 7.622, 6.018], [6.469, 1.469, 6.239], [10.209, 4.222, 9.945], [9.216, 3.738, 11.116], [1.642, 0.872, 13.063], [8.56, 1.876, 13.128], [3.125, 8.095, 10.727], [8.874, 3.632, 6.328], [10.361, 4.846, 8.503], [6.322, 0.507, 13.259], [3.841, 4.795, 5.806], [1.033, 4.197, 7.589], [7.846, 0.888, 6.917], [8.298, 1.093, 9.983], [4.102, 9.292, 10.113], [4.77, 3.497, 5.407], [6.834, 5.476, 11.596], [7.839, 8.929, 14.066], [1.698, 8.793, 12.816], [8.081, 8.376, 6.902], [1.217, 0.791, 8.239], [8.327, 4.897, 11.791], [1.856, 8.238, 7.42], [5.232, 7.343, 13.454], [0.507, 10.472, 9.393], [8.982, 2.022, 6.621], [10.392, 9.069, 8.871], [0.064, 1.267, 20.171], [6.269, 6.234, 12.893], [6.233, 7.569, 17.876], [2.26, 1.358, 7.136], [3.602, 4.779, 7.405], [3.718, 9.927, 8.629], [2.626, 0.604, 14.336], [2.317, 4.683, 5.214], [8.188, 2.646, 10.502], [5.023, 10.199, 12.716], [7.567, 8.204, 8.461], [1.594, 2.268, 5.987], [10.159, 4.002, 5.376], [4.715, 6.122, 5.484], [6.066, 3.047, 6.29], [1.928, 4.493, 14.394], [7.725, 0.143, 11.169], [0.318, 7.854, 7.895], [0.245, 6.421, 8.669], [1.446, 10.237, 10.687], [8.157, 9.908, 6.36], [3.193, 2.034, 14.895], [4.162, 3.597, 8.347], [9.888, 0.954, 9.951], [2.52, 7.579, 12.149], [7.372, 3.883, 5.766], [3.384, 2.216, 7.948], [7.768, 0.681, 8.502], [3.17, 9.232, 7.253], [5.41, 7.195, 6.494], [3.86, 3.712, 9.906], [6.911, 6.402, 10.29], [0.989, 10.126, 12.241], [5.585, 6.609, 8.009], [2.811, 0.039, 6.36], [5.487, 8.541, 9.86], [9.612, 7.793, 6.774], [8.996, 4.578, 7.65], [4.389, 8.449, 6.562], [5.712, 3.369, 7.862], [3.658, 7.033, 13.173], [4.179, 0.03, 27.358], [1.842, 7.12, 22.181], [5.652, 0.031, 25.973], [3.213, 0.09, 23.603], [2.887, 8.788, 27.73], [8.172, 7.029, 25.778], [9.796, 10.432, 22.224], [7.04, 8.746, 24.133], [0.436, 1.655, 22.439], [8.175, 3.53, 25.78], [9.589, 8.73, 24.04], [4.18, 3.531, 27.36], [6.764, 5.283, 26.264], [9.155, 0.293, 14.977], [0.554, 5.511, 22.166], [5.647, 7.032, 25.971], [0.08, 1.78, 27.781], [0.08, 8.782, 27.783], [5.906, 1.551, 22.339], [1.348, 3.504, 22.226], [8.238, 3.454, 23.632], [6.99, 1.667, 24.116], [9.49, 5.039, 23.441], [2.926, 0.032, 25.772], [5.327, 8.779, 27.786], [4.318, 8.814, 23.919], [9.431, 3.53, 27.361], [10.298, 1.116, 17.596], [1.513, 5.285, 26.259], [1.786, 1.796, 24.127], [0.236, 2.507, 15.27], [9.849, 7.176, 22.148], [1.517, 1.782, 26.257], [0.396, 7.034, 25.968], [0.6, 9.025, 20.281], [6.767, 1.781, 26.266], [4.231, 2.012, 23.463], [9.557, 1.828, 23.947], [5.791, 8.744, 22.443], [8.466, 6.979, 23.655], [5.651, 3.532, 25.974], [9.034, 2.636, 21.651], [1.516, 8.783, 26.256], [0.4, 0.032, 25.967], [0.078, 5.282, 27.783], [5.325, 5.282, 27.786], [1.716, 5.346, 24.048], [2.946, 3.619, 23.596], [9.429, 7.031, 27.36], [8.178, 0.025, 25.78], [3.903, 4.239, 21.599], [7.079, 7.01, 22.235], [3.143, 3.461, 18.937], [8.466, 10.449, 23.732], [2.924, 3.533, 25.776], [9.434, 0.028, 27.36], [8.138, 5.283, 27.734], [8.14, 1.783, 27.735], [0.531, 8.809, 22.502], [2.884, 5.287, 27.73], [3.982, 6.181, 19.162], [7.728, 9.284, 16.866], [6.765, 8.781, 26.264], [2.92, 7.04, 25.774], [0.399, 3.533, 25.968], [2.888, 1.784, 27.729], [4.176, 7.033, 27.359], [5.328, 1.781, 27.786], [3.21, 7.067, 23.655], [4.623, 10.463, 22.07], [8.138, 8.78, 27.736], [5.769, 5.411, 22.402], [4.364, 10.464, 11.233], [5.526, 8.672, 12.601], [3.585, 3.58, 13.967], [6.716, 1.866, 20.4], [8.659, 7.696, 19.342], [5.756, 10.445, 18.304], [10.462, 3.585, 12.248], [8.652, 2.886, 18.816], [1.516, 5.299, 20.241], [1.67, 0.016, 15.508], [0.656, 10.341, 19.125], [6.218, 8.775, 20.299], [5.417, 4.765, 17.412], [1.009, 7.597, 16.931], [7.319, 8.126, 15.583], [6.596, 3.525, 22.399], [0.04, 0.944, 15.871], [3.252, 4.55, 12.277], [5.86, 4.23, 11.341], [0.131, 6.168, 17.849], [5.811, 5.903, 18.58], [6.107, 5.256, 20.233], [4.29, 5.232, 23.864], [0.244, 9.156, 17.543], [8.202, 0.247, 13.043], [1.804, 0.091, 22.202], [4.353, 2.475, 12.527], [0.825, 7.469, 15.25], [2.662, 7.552, 17.256], [8.465, 1.807, 20.075], [9.182, 6.09, 19.018], [6.915, 9.356, 18.804], [4.568, 7.086, 22.096], [9.987, 5.674, 13.925], [5.574, 7.586, 15.022], [8.301, 6.78, 15.79], [9.899, 10.041, 12.475], [7.055, 5.3, 24.146], [0.754, 5.02, 13.101], [3.163, 4.769, 19.997], [2.28, 0.143, 18.888], [8.345, 10.47, 19.348], [4.836, 4.364, 14.717], [3.907, 10.251, 13.9], [7.79, 5.381, 18.223], [7.138, 10.431, 22.224], [9.522, 5.223, 20.498], [1.81, 8.821, 24.125]]}, "structure_after_r2SCAN": {"cell_angstrom": [10.5, 10.5, 33.0], "elements": "O Si Si Si O O O Si O O O Si Si O Si O Si Si Si O Si O O Si O O O Si Si O O O O O Si O O Si O O Si O O O O Si O O Si O O O O Si O Si O O O Si Si O O Si O O O O O O O O Hf O O Hf O O O O Hf O O Hf Hf O Hf O O O Hf O Hf O O O O O Hf O Hf O O O Hf O O Hf O O Hf Hf O O Hf O O O O Hf Hf O O O O Hf O Hf O O Hf O O O Hf O O O Hf O Hf O O Hf O O Mo O O O O O O O Mo O O Mo Mo O Mo O O O Mo O O O Mo O O O O Mo Mo Mo O O O O O O Mo Mo O O O O O O O O", "tags": "111000111110010001101110010110011100010110000011001010110000011100100001212122111212211222111112212121112212111121222211221111222212112222221121111111111111111111111111111111111111111111111111", "positions_angstrom": [[1.346, 6.442, 12.08], [4.344, 3.755, 11.419], [6.373, 7.419, 9.179], [1.159, 3.825, 6.002], [6.919, 7.622, 6.018], [6.469, 1.469, 6.239], [10.208, 4.238, 9.952], [9.216, 3.763, 11.133], [1.686, 0.951, 13.038], [8.516, 1.985, 13.124], [3.092, 8.128, 10.749], [8.874, 3.632, 6.328], [10.361, 4.846, 8.503], [6.309, 0.616, 13.214], [3.841, 4.795, 5.806], [1.033, 4.197, 7.589], [7.846, 0.888, 6.917], [8.295, 1.102, 9.995], [4.092, 9.302, 10.124], [4.77, 3.497, 5.407], [6.834, 5.507, 11.595], [7.765, 9.063, 14.085], [1.688, 8.871, 12.838], [8.081, 8.376, 6.902], [1.217, 0.791, 8.239], [8.327, 4.928, 11.803], [1.856, 8.238, 7.42], [5.234, 7.404, 13.459], [0.497, 10.481, 9.394], [8.982, 2.022, 6.621], [10.392, 9.069, 8.871], [-0.384, 1.506, 20.144], [6.253, 6.296, 12.861], [6.013, 7.728, 17.797], [2.26, 1.358, 7.136], [3.602, 4.779, 7.405], [3.718, 9.927, 8.629], [2.616, 0.674, 14.35], [2.317, 4.683, 5.214], [8.202, 2.669, 10.499], [5.024, 10.269, 12.71], [7.567, 8.204, 8.461], [1.594, 2.268, 5.987], [10.159, 4.002, 5.376], [4.715, 6.122, 5.484], [6.066, 3.047, 6.29], [1.935, 4.593, 14.419], [7.738, 0.17, 11.183], [0.318, 7.854, 7.895], [0.245, 6.421, 8.669], [1.431, 10.27, 10.691], [8.157, 9.908, 6.36], [3.226, 2.112, 14.896], [4.162, 3.597, 8.347], [9.885, 0.981, 9.92], [2.499, 7.644, 12.193], [7.372, 3.883, 5.766], [3.384, 2.216, 7.948], [7.768, 0.681, 8.502], [3.17, 9.232, 7.253], [5.41, 7.195, 6.494], [3.85, 3.733, 9.902], [6.935, 6.404, 10.27], [0.988, 10.207, 12.253], [5.585, 6.609, 8.009], [2.811, 0.039, 6.36], [5.462, 8.518, 9.868], [9.612, 7.793, 6.774], [8.996, 4.578, 7.65], [4.389, 8.449, 6.562], [5.712, 3.369, 7.862], [3.651, 7.099, 13.192], [3.67, 0.243, 27.339], [1.352, 7.36, 22.157], [5.143, 0.244, 25.954], [2.697, 0.291, 23.592], [2.378, 9.001, 27.711], [7.663, 7.243, 25.759], [9.288, 10.665, 22.178], [6.543, 8.972, 24.104], [-0.059, 1.879, 22.428], [7.666, 3.744, 25.76], [9.089, 8.961, 23.998], [3.67, 3.744, 27.341], [6.255, 5.497, 26.245], [9.092, 0.407, 14.968], [0.095, 5.731, 22.151], [5.138, 7.245, 25.951], [-0.429, 1.994, 27.762], [-0.429, 8.995, 27.764], [5.386, 1.782, 22.326], [0.882, 3.718, 22.196], [7.744, 3.671, 23.629], [6.483, 1.884, 24.084], [8.997, 5.244, 23.389], [2.417, 0.245, 25.753], [4.818, 8.993, 27.767], [3.817, 9.013, 23.9], [8.922, 3.744, 27.342], [10.093, 1.498, 17.539], [1.004, 5.498, 26.24], [1.277, 2.004, 24.104], [0.309, 2.494, 15.139], [9.366, 7.384, 22.129], [1.008, 1.996, 26.238], [-0.114, 7.247, 25.949], [0.155, 9.26, 20.186], [6.258, 1.994, 26.247], [3.721, 2.23, 23.45], [9.058, 2.049, 23.923], [5.284, 8.962, 22.442], [7.977, 7.197, 23.637], [5.142, 3.745, 25.954], [8.533, 2.841, 21.606], [1.007, 8.996, 26.237], [-0.108, 0.246, 25.948], [-0.431, 5.496, 27.764], [4.816, 5.495, 27.767], [1.22, 5.566, 24.015], [2.44, 3.81, 23.606], [8.92, 7.245, 27.341], [7.668, 0.238, 25.761], [3.549, 4.383, 21.454], [6.592, 7.229, 22.221], [2.635, 3.648, 18.838], [7.956, 10.674, 23.706], [2.415, 3.746, 25.757], [8.925, 0.242, 27.34], [7.629, 5.497, 27.715], [7.631, 1.996, 27.716], [0.022, 9.034, 22.474], [2.375, 5.5, 27.71], [3.699, 6.301, 18.986], [7.435, 9.59, 16.823], [6.256, 8.995, 26.244], [2.411, 7.254, 25.755], [-0.11, 3.747, 25.949], [2.379, 1.997, 27.71], [3.667, 7.246, 27.34], [4.819, 1.994, 27.767], [2.711, 7.275, 23.632], [4.115, 10.676, 22.07], [7.629, 8.994, 27.717], [5.304, 5.62, 22.397], [4.366, 10.495, 11.214], [5.512, 8.738, 12.61], [3.561, 3.644, 13.972], [6.178, 2.094, 20.358], [8.286, 7.951, 19.282], [5.321, 10.501, 18.183], [10.471, 3.656, 12.265], [8.166, 3.021, 18.778], [1.206, 5.553, 20.26], [1.662, 0.112, 15.519], [0.285, 10.647, 19.129], [5.762, 8.956, 20.28], [5.257, 4.786, 17.434], [0.822, 7.946, 16.936], [7.24, 8.318, 15.65], [6.128, 3.739, 22.367], [-0.012, 1.023, 15.91], [3.253, 4.616, 12.273], [5.852, 4.268, 11.334], [-0.025, 6.564, 17.903], [5.534, 6.036, 18.523], [5.841, 5.477, 20.17], [3.783, 5.412, 23.791], [0.01, 9.577, 17.357], [8.2, 0.337, 13.098], [1.3, 0.314, 22.177], [4.321, 2.546, 12.534], [0.812, 7.611, 15.268], [2.439, 8.031, 17.387], [7.925, 1.994, 20.072], [8.921, 6.379, 18.954], [6.497, 9.487, 18.799], [4.084, 7.281, 22.068], [9.937, 5.713, 13.998], [5.567, 7.608, 15.022], [8.394, 7.134, 15.989], [9.9, 10.155, 12.496], [6.556, 5.517, 24.12], [0.711, 5.085, 13.162], [2.795, 4.951, 19.898], [1.922, 0.452, 19.003], [7.878, 10.669, 19.315], [4.825, 4.44, 14.688], [3.912, 10.342, 13.898], [7.596, 5.611, 18.127], [6.63, 10.664, 22.183], [9.184, 5.466, 20.417], [1.306, 9.046, 24.093]]}, "run_times": ["melt and quench of 2 cells with the learned potential PET-MAD, 64 runs (192 atoms): 2,609 to 7,186 s each on 4 vCPUs (AMD EPYC, Intel Xeon).", "r²SCAN relaxation, 127 runs (192 atoms): 134 to 1,825 s each on 16 vCPUs (AMD EPYC, Intel Xeon).", "HSE06 single point, 4 runs (192 atoms): 673 to 874 s each on 16 vCPUs (AMD EPYC)."]}